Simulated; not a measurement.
{"subject": "Diffusion of Ni along the Σ7 (321)[-111] symmetric tilt boundary of Mo (bcc)", "series": ["Solutes and the host's own atoms diffusing along the Σ7 (321)[-111] symmetric tilt boundary of Mo (bcc), in which the moving element changes", "Diffusion of Ni along grain boundaries of Mo (bcc), in which the boundary changes", "Diffusion of Ni along the Σ7 (321)[-111] symmetric tilt boundary of metals, in which the host changes"], "method": "Plane-wave PAW r²SCAN, at a cutoff of 480 eV, with no spin–orbit coupling, zero-point energy, tunnelling or entropy. The periodic cell has 150 sites and one defect, 9.3 Å from its images. Its size is fixed, as are the atoms at its second boundary, 12.9 Å away. The perfect crystal's cell has 128 sites, and meshes that are about as dense. A learned potential proposed the defect's forms and the hops between them, some of several atoms at once, within about 4.5 Å of the boundary. An optimiser of ours then relaxed on r²SCAN's forces the forms that might be lowest, and the forms and saddles of the lowest routes, aiming at 0.03 eV/Å, on 4 k-points and with a Gaussian smearing of 0.25 eV. Hops in which atoms pass from site to site in a ring round the cell were left out. Each relaxed hop was traced from end to end, in steps that move no atom by more than about 1 Å, so a short one may have no points but its ends and its top. No frequencies were calculated. Each energy is a single point on 26 k-points, with a search for lower electronic states, extrapolated from a smearing of 0.15 eV. There the program solves a few k-points and interpolates to the rest, and the search's trials take a coarser mesh. The other methods are such single points on r²SCAN's deciding structures, on 26 k-points, scaled to their own volume of Mo: PBEsol (360 eV, lengths × 0.9932) and RPBE (360 eV, lengths × 1.008). Lengths, charges and moments are r²SCAN's. A route is a chain of hops that carries Ni on without end, at least partly along the named direction, and its migration barrier is its highest point over that defect's lowest form. A guest and its vacancy or extra atom travel together, within about half the cell's width, so routes on which they part are left out. Each activation energy counts from the lowest state in its own cell, so where the boundary binds the mover it can have a higher one than the crystal and still carry more. An activation energy adds the cost of forming that defect from the lowest state of Ni in the same cell, with the host's atoms taken from or given to the perfect crystal.", "known_errors": "In random cases without a gap, a second search, twice as hard and on another potential, changed the easiest direction's value by 0.03 eV on average (2% of the mean value), and by over 0.1 eV in 4 of 32, and the other direction's by 0.02 eV on average (1% of the mean value), and by over 0.1 eV in 3 of 32. In tests, mostly of metals' grain boundaries, a new search in a cell of about twice the area changed the easiest direction's value by 0.15 eV on average (8% of the mean value), and by over 0.1 eV in 7 of 12, and the other direction's by 0.13 eV on average (6% of the mean value), and by over 0.1 eV in 3 of 11. One ordered boundary or interface at 0 K isn't a real one, which is more disordered and has many routes.", "lab_check": "This sort missed its lab check, of activation energies in metals. Differences between guests in one metal were off by 0.41 eV, or 148% of their measured size. Differences between metals' self-diffusion were off by 0.50 eV, or 54% of their measured size. Most guests' measurements are of the triple product, which includes segregation, and were compared with the route's top over the guest in the perfect crystal. The median of three of our higher-energy boundaries stood for a polycrystal. Each was taken in its easiest direction, though a real polycrystal needs the harder ones too.", "clean_boundary": {"method": "r²SCAN", "crystal": "bcc", "sigma": 7, "disorientation_deg": 38.21, "energy_J_m2": 1.988, "excess_volume_A": 0.24, "work_of_separation_J_m2": 4.53, "roomiest_hole_radius_A": 2.08, "roomiest_hole_radius_in_the_bulk_A": 1.76, "repeat_in_coincidence_cells": 1, "found_by": "A search of 2,444 trials on interatomic potentials, ranked by the learned PET-MAD, varied the grains' slide, the boundary's number of atoms and its repeat, at the crystal's composition. r²SCAN relaxed the lowest candidates, and this is the lowest of those that ended soundly, or the simplest that ties with it."}, "in_the_perfect_crystal": [{"defect": "Ni on a site", "searched": {"PET-MAD": {"starts": 5, "forms": 1}, "r²SCAN": {"forms": 1}}, "forms": [{"form": "A", "Ni": {"neighbours_A": {"Mo": [2.73, 2.73, 2.73, 2.74, 2.74, 2.74, 2.74, 2.74, 3.09, 3.09, 3.1, 3.1, 3.1, 3.1]}, "next_atom_beyond_those_A": 4.44, "Voronoi_volume_A3": 15.5, "from_the_nearest_Mo_site_A": 0.01, "Bader_charge_e": -0.45, "moment_muB": -0.0}, "over_the_lowest_form_eV": {"r²SCAN": 0.0}}], "lowest_form_over_the_lowest_state_of_Ni_here_eV": {"r²SCAN": 0.0, "PBEsol": 0.0, "RPBE": 0.0}}, {"defect": "Ni in place of Mo, with one Mo vacancy", "searched": {"PET-MAD": {"starts": 25, "forms": 6, "paths": 13}, "r²SCAN": {"forms": 5, "paths": 2}}, "forms": [{"form": "A", "Ni": {"neighbours_A": {"Mo": [2.71, 2.71, 2.72, 2.72, 2.73, 2.73, 2.73, 3.08, 3.08, 3.08, 3.1, 3.1, 3.1]}, "next_atom_beyond_those_A": 4.43, "Voronoi_volume_A3": 16.8, "from_the_nearest_Mo_site_A": 0.01, "Bader_charge_e": -0.47, "moment_muB": -0.0}, "emptiest_Mo_site_before_it_was_emptied": {"neighbours_A": {"Mo": [2.73, 2.73, 2.73, 2.73, 2.73, 2.73, 2.73, 2.73, 3.15, 3.15, 3.15, 3.15, 3.15, 3.15]}, "next_atom_beyond_those_A": 4.46, "Voronoi_volume_A3": 15.6}, "nearest_atom_to_that_site_now_A": 2.66, "Ni_to_that_A": 2.73, "over_the_lowest_form_eV": {"r²SCAN": 0.0}}, {"form": "B", "Ni": {"neighbours_A": {"Mo": [2.7, 2.71, 2.71, 2.71, 2.74, 2.74, 2.74, 2.74, 3.08, 3.09, 3.09, 3.09, 3.12]}, "next_atom_beyond_those_A": 4.41, "Voronoi_volume_A3": 15.7, "from_the_nearest_Mo_site_A": 0.01, "Bader_charge_e": -0.54, "moment_muB": -0.0}, "emptiest_Mo_site_before_it_was_emptied": {"neighbours_A": {"Mo": [2.73, 2.73, 2.73, 2.73, 2.73, 2.73, 2.73, 2.73, 3.15, 3.15, 3.15, 3.15, 3.15, 3.15]}, "next_atom_beyond_those_A": 4.46, "Voronoi_volume_A3": 15.6}, "nearest_atom_to_that_site_now_A": 2.7, "Ni_to_that_A": 3.14, "over_the_lowest_form_eV": {"r²SCAN": 0.31}}], "lowest_form_over_the_lowest_state_of_Ni_here_eV": {"r²SCAN": 2.83, "PBEsol": 2.77, "RPBE": 2.55}, "main_hops": [{"hop": 1, "between_forms": ["A", "A"], "atoms_that_move_A": [["Ni", 2.74]], "Ni_at_the_top": {"neighbours_A": {"Mo": [2.62, 2.62, 2.62, 2.62, 2.62, 2.62]}, "next_atom_beyond_those_A": 3.37, "Voronoi_volume_A3": 18.7, "Bader_charge_e": -0.35, "moment_muB": 0.17}, "top_over_its_two_ends_eV": {"r²SCAN": [0.74, 0.74]}, "top_over_the_lowest_form_eV": {"r²SCAN": 0.74}}, {"hop": 2, "between_forms": ["A", "B"], "atoms_that_move_A": [["Mo", 2.63]], "Mo_at_the_top": {"neighbours_A": {"Mo": [2.58, 2.59, 2.73, 2.73, 2.75], "Ni": [2.61]}, "next_atom_beyond_those_A": 3.11, "Voronoi_volume_A3": 19.0, "Bader_charge_e": 0.18, "moment_muB": 0.0}, "top_over_its_two_ends_eV": {"r²SCAN": [1.22, 0.91]}, "top_over_the_lowest_form_eV": {"r²SCAN": 1.22}}], "lowest_route_in_any_direction": {"hops_in_a_repeat": 5, "repeat_A": 2.74, "highest_hop": 2, "migration_barrier_eV": {"r²SCAN": 1.22, "PBEsol": 1.09, "RPBE": 1.08}}}, {"defect": "Ni as an interstitial, or on a site beside an interstitial Mo atom", "searched": {"PET-MAD": {"starts": 62, "forms": 6, "paths": 277}, "r²SCAN": {"forms": 1, "paths": 1, "further_tops_looked_at": 6}}, "forms": [{"form": "A", "Ni": {"neighbours_A": {"Mo": [2.18, 2.18, 2.18, 2.18]}, "next_atom_beyond_those_A": 2.81, "Voronoi_volume_A3": 12.2, "from_the_nearest_Mo_site_A": 1.75, "Bader_charge_e": -0.78, "moment_muB": 0.0}, "over_the_lowest_form_eV": {"r²SCAN": 0.0}}], "lowest_form_over_the_lowest_state_of_Ni_here_eV": {"r²SCAN": 4.49, "PBEsol": 4.59, "RPBE": 4.41}, "main_hops": [{"hop": 1, "between_forms": ["A", "A"], "atoms_that_move_A": [["Ni", 2.21]], "Ni_at_the_top": {"neighbours_A": {"Mo": [2.11, 2.17, 2.19, 2.45, 2.48]}, "next_atom_beyond_those_A": 3.02, "Voronoi_volume_A3": 12.6, "Bader_charge_e": -0.74, "moment_muB": 0.0}, "top_over_its_two_ends_eV": {"r²SCAN": [0.07, 0.07]}, "top_over_the_lowest_form_eV": {"r²SCAN": 0.07}}], "lowest_route_in_any_direction": {"hops_in_a_repeat": 2, "repeat_A": 3.15, "highest_hop": 1, "migration_barrier_eV": {"r²SCAN": 0.07, "PBEsol": 0.06, "RPBE": 0.05}}}], "at_the_boundary": [{"defect": "Ni on a site", "searched": {"PET-MAD": {"starts": 26, "forms": 10}, "r²SCAN": {"forms": 1}}, "forms": [{"form": "A", "Ni": {"height_A": 0.59, "neighbours_A": {"Mo": [2.46, 2.49, 2.58, 2.69, 2.72, 2.72, 2.73, 2.87, 2.94, 2.95, 3.03, 3.05]}, "next_atom_beyond_those_A": 3.98, "Voronoi_volume_A3": 14.5, "from_the_nearest_Mo_site_A": 0.1, "Bader_charge_e": -0.65, "moment_muB": 0.0}, "over_the_lowest_form_eV": {"r²SCAN": 0.0}}], "lowest_form_over_the_lowest_state_of_Ni_here_eV": {"r²SCAN": 0.0, "PBEsol": 0.0, "RPBE": 0.0}}, {"defect": "Ni in place of Mo, with one Mo vacancy", "not_calculated": "The learned potential put this defect's forms, and any routes that it found, over 1 eV above another's."}, {"defect": "Ni as an interstitial, or on a site beside an interstitial Mo atom", "searched": {"PET-MAD": {"starts": 225, "forms": 56, "paths": 1041}, "r²SCAN": {"forms": 10, "paths": 7, "further_tops_looked_at": 28}}, "forms": [{"form": "A", "Ni": {"height_A": 0.66, "neighbours_A": {"Mo": [2.24, 2.35, 2.4, 2.52, 2.63, 2.65, 2.71]}, "next_atom_beyond_those_A": 2.98, "Voronoi_volume_A3": 13.8, "from_the_nearest_Mo_site_A": 1.71, "Bader_charge_e": -0.75, "moment_muB": 0.0}, "over_the_lowest_form_eV": {"r²SCAN": 0.0}}, {"form": "B", "Ni": {"height_A": 1.85, "neighbours_A": {"Mo": [2.36, 2.36, 2.43, 2.61, 2.69, 2.69, 2.71, 2.77, 2.84]}, "next_atom_beyond_those_A": 3.02, "Voronoi_volume_A3": 13.5, "from_the_nearest_Mo_site_A": 0.62, "Bader_charge_e": -0.68, "moment_muB": 0.0}, "Mo_atom_farthest_off_a_site": {"height_A": 0.89, "neighbours_A": {"Ni": [2.36], "Mo": [2.44, 2.47, 2.47, 2.61, 2.69, 2.89, 2.9, 3.07]}, "next_atom_beyond_those_A": 3.45, "Voronoi_volume_A3": 14.8, "from_the_nearest_Mo_site_A": 1.79}, "Ni_to_that_A": 2.36, "host_atoms_well_off_their_sites": 1, "over_the_lowest_form_eV": {"r²SCAN": 1.06}}, {"form": "C", "Ni": {"height_A": 1.29, "neighbours_A": {"Mo": [2.18, 2.26, 2.3]}, "next_atom_beyond_those_A": 2.59, "Voronoi_volume_A3": 13.5, "from_the_nearest_Mo_site_A": 0.99, "Bader_charge_e": -0.72, "moment_muB": 0.0}, "Mo_atom_farthest_off_a_site": {"height_A": 0.23, "neighbours_A": {"Ni": [2.18], "Mo": [2.34]}, "next_atom_beyond_those_A": 2.58, "Voronoi_volume_A3": 14.3, "from_the_nearest_Mo_site_A": 1.2}, "Ni_to_that_A": 2.18, "host_atoms_well_off_their_sites": 1, "over_the_lowest_form_eV": {"r²SCAN": 2.59}}], "lowest_form_over_the_lowest_state_of_Ni_here_eV": {"r²SCAN": 0.6, "PBEsol": 0.65, "RPBE": 0.61}, "main_hops": [{"hop": 1, "between_forms": ["A", "A"], "atoms_that_move_A": [["Ni", 2.73]], "Ni_at_the_top": {"height_A": 0.59, "neighbours_A": {"Mo": [2.24, 2.27, 2.51, 2.51, 2.57, 2.63, 2.85, 2.91]}, "next_atom_beyond_those_A": 3.24, "Voronoi_volume_A3": 14.0, "Bader_charge_e": -0.72, "moment_muB": -0.0}, "top_over_its_two_ends_eV": {"r²SCAN": [0.45, 0.45]}, "top_over_the_lowest_form_eV": {"r²SCAN": 0.45}}, {"hop": 2, "between_forms": ["A", "one that isn't listed"], "atoms_that_move_A": [["Mo", 2.56], ["Mo", 2.17]], "Mo_at_the_top": {"height_A": 1.86, "neighbours_A": {"Mo": [2.38, 2.54, 2.57, 2.67, 2.86, 2.87, 3.01, 3.02], "Ni": [2.56]}, "next_atom_beyond_those_A": 3.32, "Voronoi_volume_A3": 16.0, "Bader_charge_e": 0.01, "moment_muB": 0.0}, "top_over_the_lowest_form_eV": {"r²SCAN": 2.75}}, {"hop": 3, "between_forms": ["C", "B"], "atoms_that_move_A": [["Ni", 2.47], ["Mo", 1.81], ["Mo", 1.21]], "Ni_at_the_top": {"height_A": 1.48, "neighbours_A": {"Mo": [2.17, 2.2, 2.39, 2.56, 2.58, 2.66]}, "next_atom_beyond_those_A": 2.74, "Voronoi_volume_A3": 13.0, "Bader_charge_e": -0.78, "moment_muB": 0.0}, "top_over_its_two_ends_eV": {"r²SCAN": [0.2, 1.72]}, "top_over_the_lowest_form_eV": {"r²SCAN": 2.78}}], "lowest_route_along_[-111]": {"hops_in_a_repeat": 1, "repeat_A": {"[-111]": 2.73, "[1-45]": 0.0}, "highest_hop": 1, "migration_barrier_eV": {"r²SCAN": 0.45, "PBEsol": 0.43, "RPBE": 0.39}}, "lowest_route_along_[1-45]": {"hops_in_a_repeat": 5, "repeat_A": {"[-111]": 0.91, "[1-45]": 6.81}, "highest_hop": 3, "migration_barrier_eV": {"r²SCAN": 2.78, "PBEsol": 2.83, "RPBE": 2.67}}}], "result": {"in the perfect crystal": {"carried_in_r²SCAN_by": "Ni in place of Mo, with one Mo vacancy", "activation_energy_eV": {"r²SCAN": 4.04, "PBEsol": 3.86, "RPBE": 3.63}}, "along [-111]": {"carried_in_r²SCAN_by": "Ni as an interstitial, or on a site beside an interstitial Mo atom", "activation_energy_eV": {"r²SCAN": 1.05, "PBEsol": 1.08, "RPBE": 1.0}}, "along [1-45]": {"carried_in_r²SCAN_by": "Ni as an interstitial, or on a site beside an interstitial Mo atom", "activation_energy_eV": {"r²SCAN": 3.38, "PBEsol": 3.49, "RPBE": 3.27}}, "segregation_energy_eV_negative_if_bound": {"r²SCAN": -1.34, "PBEsol": -1.29, "RPBE": -1.16}, "easiest_top_over_the_lowest_state_in_the_perfect_crystal_eV": {"r²SCAN": -0.29, "PBEsol": -0.21, "RPBE": -0.17}, "easiest_direction_less_the_perfect_crystal_eV": {"r²SCAN": -2.99, "PBEsol": -2.78, "RPBE": -2.63}, "agreement": "The methods agree on the sign. In r²SCAN, PBEsol and RPBE the activation energy is lower along the boundary. They span 0.36 eV, or 12% of the largest.", "with_the_segregation_energy_counted": {"about": "That difference plus the segregation energy is the change in the activation energy of the flux of Ni, while it's dilute and in equilibrium with the perfect crystal. A strongly bound one soon fills its sites, and then gains less.", "easiest_direction_less_the_perfect_crystal_eV": {"r²SCAN": -4.33, "PBEsol": -4.08, "RPBE": -3.79}, "agreement": "The methods agree on the sign. In r²SCAN, PBEsol and RPBE that flux has a lower activation energy along the boundary. They span 0.54 eV, or 12% of the largest."}, "log10_rates": {"about": "The common logarithm of (kT/h) exp(−E/kT), per second, with that activation energy as E. The prefactor is assumed, and entropies and correlation are left out, so it may be off by a few powers of ten.", "at_100_C": {"easiest direction": {"r²SCAN": -1.3, "PBEsol": -1.7, "RPBE": -0.6, "spread": 1.1}, "perfect crystal": {"r²SCAN": -41.7, "PBEsol": -39.2, "RPBE": -36.1, "spread": 5.6}}, "at_400_C": {"easiest direction": {"r²SCAN": 5.3, "PBEsol": 5.1, "RPBE": 5.7, "spread": 0.6}, "perfect crystal": {"r²SCAN": -17.1, "PBEsol": -15.8, "RPBE": -14.0, "spread": 3.1}}}}, "structures": {"of": "Ni as an interstitial, or on a site beside an interstitial Mo atom, at the boundary, relaxed in r²SCAN", "cell_A": [[7.2764, 6.8065, 0.0], [-6.3669, 6.8065, 0.0], [0.0, 0.0, 25.7458]], "boundary_at_z_A": 12.87, "symbols": "Mo Mo Mo Mo Mo Mo Mo Mo Mo Mo Mo Mo Mo Mo Mo Mo Mo Mo Mo Mo Mo Mo Mo Mo Mo Mo Mo Mo Mo Mo Mo Mo Mo Mo Mo Mo Mo Mo Mo Mo Mo Mo Mo Mo Mo Mo Mo Mo Mo Mo Mo Mo Mo Mo Mo Mo Mo Mo Mo Mo Mo Mo Mo Mo Mo Mo Mo Mo Mo Mo Mo Mo Mo Mo Mo Mo Mo Mo Mo Mo Mo Mo Mo Mo Mo Mo Mo Mo Mo Mo Mo Mo Mo Mo Mo Mo Mo Mo Mo Mo Mo Mo Mo Mo Mo Mo Mo Mo Mo Mo Mo Mo Mo Mo Mo Mo Mo Mo Mo Mo Mo Mo Mo Mo Mo Mo Mo Mo Mo Mo Mo Mo Mo Mo Mo Mo Mo Mo Mo Mo Mo Mo Mo Mo Mo Mo Mo Mo Mo Mo Ni", "lowest_form_A": [[-1.8, 7.96, 0.54], [-2.78, 10.48, 0.94], [-3.6, 8.12, 23.96], [-3.68, 12.5, 25.0], [1.83, 1.16, 0.54], [0.86, 3.67, 0.94], [0.04, 1.31, 23.96], [-0.04, 5.7, 25.0], [0.92, 7.96, 0.54], [-0.05, 10.48, 0.94], [-0.87, 8.12, 23.96], [-0.95, 12.5, 25.0], [3.65, 7.96, 0.54], [2.68, 10.48, 0.94], [1.86, 8.12, 23.96], [1.78, 12.5, 25.0], [6.38, 7.96, 0.54], [5.41, 10.48, 0.94], [4.58, 8.12, 23.96], [4.51, 12.5, 25.0], [-3.64, 12.81, 2.03], [-3.64, 8.51, 2.88], [-1.81, 10.89, 3.62], [-2.74, 13.33, 4.52], [-2.73, 8.97, 5.35], [-3.62, 11.39, 6.16], [-3.63, 7.03, 7.02], [-1.82, 9.47, 7.9], [-2.7, 11.88, 8.68], [-2.72, 7.55, 9.54], [-3.59, 9.92, 10.52], [-1.84, 12.37, 11.08], [-1.74, 7.95, 12.14], [-3.68, 12.46, 13.39], [-2.75, 9.94, 13.85], [-1.85, 7.6, 14.93], [-1.84, 11.9, 15.78], [-3.67, 9.52, 16.53], [-2.74, 7.09, 17.44], [-2.74, 11.45, 18.27], [-1.84, 9.03, 19.08], [-1.83, 13.39, 19.95], [-3.64, 10.97, 20.81], [-2.73, 8.56, 21.59], [-2.74, 12.9, 22.45], [-1.83, 10.53, 23.42], [-0.0, 6.01, 2.03], [-0.01, 1.7, 2.88], [1.83, 4.09, 3.62], [0.9, 6.53, 4.51], [0.91, 2.16, 5.34], [0.02, 4.59, 6.16], [0.01, 0.22, 7.02], [1.85, 2.65, 7.87], [0.94, 5.07, 8.65], [0.95, 0.72, 9.54], [0.12, 3.1, 10.4], [1.81, 5.56, 11.05], [1.89, 1.12, 12.11], [-0.03, 5.61, 13.39], [0.88, 3.13, 13.87], [1.78, 0.8, 14.94], [1.79, 5.09, 15.78], [-0.0, 2.7, 16.61], [0.89, 0.28, 17.45], [0.9, 4.64, 18.28], [1.81, 2.22, 19.1], [1.81, 6.59, 19.95], [-0.0, 4.16, 20.82], [0.9, 1.76, 21.59], [0.9, 6.1, 22.45], [1.81, 3.72, 23.42], [-0.91, 12.81, 2.03], [-0.92, 8.51, 2.88], [0.91, 10.89, 3.62], [-0.01, 13.33, 4.52], [-0.01, 8.97, 5.35], [-0.9, 11.39, 6.17], [-0.9, 7.04, 7.02], [0.91, 9.47, 7.89], [0.02, 11.87, 8.68], [0.02, 7.58, 9.52], [-0.88, 9.93, 10.53], [0.91, 12.33, 11.08], [1.0, 7.96, 12.13], [-0.93, 12.46, 13.4], [0.01, 9.94, 13.86], [0.86, 7.59, 14.92], [0.89, 11.91, 15.79], [-0.95, 9.53, 16.53], [-0.01, 7.08, 17.43], [-0.01, 11.44, 18.27], [0.88, 9.03, 19.09], [0.9, 13.4, 19.95], [-0.92, 10.97, 20.81], [-0.01, 8.56, 21.58], [-0.01, 12.9, 22.45], [0.9, 10.53, 23.42], [1.82, 12.81, 2.03], [1.81, 8.51, 2.88], [3.64, 10.89, 3.62], [2.72, 13.33, 4.52], [2.72, 8.97, 5.35], [1.82, 11.4, 6.16], [1.82, 7.03, 7.02], [3.63, 9.45, 7.85], [2.74, 11.88, 8.66], [2.74, 7.53, 9.53], [1.85, 9.91, 10.49], [3.66, 12.3, 11.08], [3.74, 7.99, 12.13], [1.81, 12.47, 13.42], [2.7, 9.94, 13.9], [3.58, 7.56, 14.95], [3.6, 11.93, 15.84], [1.77, 9.52, 16.54], [2.7, 7.07, 17.44], [2.71, 11.45, 18.29], [3.61, 9.03, 19.11], [3.63, 13.4, 19.95], [1.81, 10.97, 20.82], [2.72, 8.56, 21.59], [2.72, 12.9, 22.45], [3.62, 10.53, 23.42], [4.54, 12.82, 2.03], [4.54, 8.51, 2.88], [6.37, 10.89, 3.62], [5.45, 13.33, 4.51], [5.45, 8.97, 5.34], [4.56, 11.39, 6.16], [4.56, 7.02, 7.02], [6.4, 9.45, 7.85], [5.48, 11.88, 8.63], [5.49, 7.54, 9.54], [4.54, 9.89, 10.28], [6.39, 12.44, 10.99], [6.45, 7.96, 12.11], [4.52, 12.48, 13.45], [5.36, 9.88, 14.33], [6.33, 7.57, 14.98], [6.35, 11.92, 15.82], [4.49, 9.5, 16.65], [5.44, 7.07, 17.46], [5.44, 11.45, 18.3], [6.35, 9.03, 19.11], [6.36, 13.4, 19.95], [4.54, 10.97, 20.82], [5.45, 8.56, 21.59], [5.45, 12.9, 22.45], [6.36, 10.53, 23.42], [-1.53, 3.68, 12.21]], "top_of_the_easiest_route_A": [[-1.8, 7.96, 0.54], [-2.78, 10.48, 0.94], [-3.6, 8.12, 23.96], [-3.68, 12.5, 25.0], [1.83, 1.16, 0.54], [0.86, 3.67, 0.94], [0.04, 1.31, 23.96], [-0.04, 5.7, 25.0], [0.92, 7.96, 0.54], [-0.05, 10.48, 0.94], [-0.87, 8.12, 23.96], [-0.95, 12.5, 25.0], [3.65, 7.96, 0.54], [2.68, 10.48, 0.94], [1.86, 8.12, 23.96], [1.78, 12.5, 25.0], [6.38, 7.96, 0.54], [5.41, 10.48, 0.94], [4.58, 8.12, 23.96], [4.51, 12.5, 25.0], [-3.66, 12.81, 2.03], [-3.66, 8.49, 2.88], [-1.84, 10.88, 3.62], [-2.77, 13.31, 4.52], [-2.76, 8.95, 5.33], [-3.67, 11.37, 6.16], [-3.68, 7.0, 7.01], [-1.86, 9.43, 7.9], [-2.77, 11.84, 8.68], [-2.78, 7.52, 9.54], [-3.69, 9.88, 10.47], [-1.91, 12.29, 11.09], [-1.85, 7.93, 12.12], [-3.68, 12.49, 13.43], [-2.64, 9.97, 13.87], [-1.79, 7.64, 14.95], [-1.79, 11.94, 15.79], [-3.56, 9.54, 16.63], [-2.69, 7.11, 17.46], [-2.69, 11.48, 18.28], [-1.78, 9.06, 19.11], [-1.79, 13.42, 19.94], [-3.61, 10.99, 20.82], [-2.71, 8.58, 21.59], [-2.72, 12.91, 22.45], [-1.82, 10.53, 23.42], [-0.02, 6.0, 2.03], [-0.03, 1.69, 2.88], [1.8, 4.07, 3.61], [0.86, 6.51, 4.52], [0.87, 2.14, 5.33], [-0.04, 4.57, 6.14], [-0.04, 0.18, 7.01], [1.81, 2.61, 7.81], [0.87, 5.05, 8.63], [0.88, 0.66, 9.5], [-0.05, 3.03, 10.1], [1.73, 5.47, 11.08], [1.74, 1.17, 12.12], [-0.04, 5.74, 13.46], [1.13, 3.16, 14.24], [1.88, 0.79, 14.99], [1.86, 5.15, 15.83], [0.02, 2.74, 16.6], [0.94, 0.3, 17.45], [0.94, 4.67, 18.29], [1.84, 2.25, 19.11], [1.84, 6.61, 19.95], [0.02, 4.18, 20.82], [0.92, 1.77, 21.59], [0.92, 6.1, 22.45], [1.82, 3.73, 23.42], [-0.93, 12.8, 2.03], [-0.93, 8.49, 2.88], [0.89, 10.88, 3.62], [-0.05, 13.31, 4.51], [-0.05, 8.95, 5.36], [-0.95, 11.36, 6.17], [-0.96, 7.01, 7.02], [0.86, 9.43, 7.91], [-0.05, 11.83, 8.69], [-0.05, 7.51, 9.55], [-0.95, 9.88, 10.52], [0.83, 12.3, 11.08], [0.9, 7.92, 12.12], [-0.93, 12.5, 13.41], [0.06, 9.97, 13.81], [0.94, 7.65, 14.95], [0.93, 11.94, 15.78], [-0.88, 9.56, 16.54], [0.04, 7.12, 17.44], [0.03, 11.48, 18.27], [0.93, 9.06, 19.09], [0.93, 13.42, 19.94], [-0.88, 10.99, 20.81], [0.02, 8.58, 21.59], [0.01, 12.91, 22.45], [0.91, 10.53, 23.42], [1.8, 12.8, 2.03], [1.79, 8.49, 2.89], [3.61, 10.88, 3.62], [2.68, 13.31, 4.51], [2.68, 8.95, 5.36], [1.78, 11.36, 6.18], [1.78, 7.01, 7.03], [3.58, 9.43, 7.9], [2.69, 11.84, 8.68], [2.68, 7.5, 9.55], [1.79, 9.89, 10.52], [3.57, 12.32, 11.08], [3.63, 7.92, 12.12], [1.8, 12.51, 13.4], [2.76, 9.97, 13.82], [3.66, 7.62, 14.93], [3.66, 11.95, 15.8], [1.83, 9.56, 16.53], [2.77, 7.12, 17.44], [2.76, 11.48, 18.27], [3.66, 9.05, 19.08], [3.66, 13.42, 19.95], [1.84, 10.99, 20.81], [2.74, 8.58, 21.58], [2.73, 12.91, 22.45], [3.64, 10.53, 23.42], [4.52, 12.81, 2.03], [4.51, 8.49, 2.88], [6.34, 10.88, 3.61], [5.41, 13.32, 4.51], [5.4, 8.94, 5.34], [4.5, 11.37, 6.16], [4.5, 6.99, 7.02], [6.3, 9.41, 7.8], [5.4, 11.86, 8.65], [5.4, 7.48, 9.53], [4.5, 9.89, 10.48], [6.28, 12.34, 11.05], [6.32, 7.9, 12.07], [4.52, 12.5, 13.42], [5.45, 9.98, 13.94], [6.39, 7.64, 14.92], [6.39, 11.96, 15.82], [4.55, 9.55, 16.54], [5.49, 7.11, 17.42], [5.48, 11.48, 18.28], [6.38, 9.06, 19.09], [6.39, 13.42, 19.95], [4.57, 10.99, 20.81], [5.47, 8.58, 21.58], [5.46, 12.91, 22.45], [6.36, 10.53, 23.42], [0.03, 3.52, 12.28]]}, "run_times": ["search for forms and paths on the learned potential PET-MAD, 24 runs (127 to 151 atoms): 2 to 3,895 s each on 8 vCPUs (AMD EPYC, AMD EPYC 9755, Intel Xeon).", "search for forms and paths on the learned potential PET-MAD, 3 runs (129 to 151 atoms): 2 to 8,780 s each on 16 vCPUs (AMD EPYC 9755).", "force constants on the learned potential PET-MAD, from which DFT's optimiser starts, 11 runs (150 to 151 atoms): 39 to 152 s each on 8 vCPUs (AMD EPYC 9755).", "r²SCAN relaxations of forms, paths and saddles in the DFT code, 15 runs (150 to 151 atoms): 18 to 196 s each on one H100.", "r²SCAN single point, with a search for lower electronic states, in the DFT code, 15 runs (127 to 151 atoms): 25 to 56 s each on one H100.", "PBEsol stresses of the perfect crystal, for its lattice, in the DFT code (1 atoms): 5 s on 16 vCPUs (AMD EPYC).", "PBEsol single point, with a search for lower electronic states, in the DFT code, 11 runs (127 to 151 atoms): 22 to 33 s each on one H100.", "RPBE stresses of the perfect crystal, for its lattice, in the DFT code (1 atoms): 4 s on 16 vCPUs (AMD EPYC).", "RPBE single point, with a search for lower electronic states, in the DFT code, 11 runs (127 to 151 atoms): 18 to 33 s each on one H100.", "r²SCAN relaxations of forms, paths and saddles in the DFT code, 12 runs (127 to 129 atoms): 460 to 16,765 s each on 16 vCPUs (AMD EPYC, AMD EPYC 9755, Intel Xeon, Intel Xeon 6975P-C, Intel Xeon Platinum 8488C).", "r²SCAN relaxations of forms, paths and saddles in the DFT code, in which at least one calculation stopped for want of memory: 6,796 s on 16 vCPUs (Intel Xeon 6975P-C).", "r²SCAN relaxations of forms, paths and saddles in the DFT code (129 atoms): 4,226 s on 32 vCPUs (AMD EPYC 9755).", "r²SCAN single point, with a search for lower electronic states, in the DFT code (128 atoms): 445 s on 16 vCPUs (Intel Xeon).", "PBEsol single point, with a search for lower electronic states, in the DFT code (128 atoms): 26 s on one H200.", "RPBE single point, with a search for lower electronic states, in the DFT code (128 atoms): 15 s on one H200."]}